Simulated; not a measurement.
{"title": "Selective deposition: binding and first reactions of C₆H₆ [benzene] on amorphous Si₃N₄ with 4.3 NH₂ and 4.3 NH per nm²", "series": [{"series": "Selective deposition: C₆H₆ [benzene] on each surface", "what_changes": "the surface"}, {"series": "Selective deposition: each inhibitor on amorphous Si₃N₄ with 4.3 NH₂ and 4.3 NH per nm²", "what_changes": "the inhibitor"}], "method": {"slab": "The slab was cut from a glass that learned NEP potentials quenched from the melt, and that r²SCAN+rVV10 relaxed to zero stress. Its lower part is held, and the cut bonds there are capped with H. The learned PET-MAD-S 1.6 annealed both the glass and the slab's top, and r²SCAN+rVV10 then chose among several forms. For this record DFT relaxed all but the 39 held atoms of the slab's 105 (Si₃₁N₄₆H₂₈), in a periodic cell of 10.73 by 10.87 Å at 87° (1.16 nm²) that is 30 Å high.", "dft": "Plane-wave PAW DFT, with a cutoff of 510 eV (around which the plane waves fade out), the Γ point alone, Gaussian smearing of 0.01 eV and a dipole correction. Each gas is one molecule in a box, at the same cutoff. Structures were converged on r²SCAN+rVV10's own forces, to 0.03 eV/Å unless a doubt says otherwise, by our optimiser, in which a learned potential only chooses the next point. Each energy is then a single point with a search for lower electronic states, magnetic ones included. The values in HSE06-D3(BJ), optB88-vdW, rev-vdW-DF2 and ωB97M-V are such single points on r²SCAN+rVV10's structures, and not those methods' own minima or saddles.", "search_for_poses": "Poses of the whole molecule were proposed by the learned potential PET-MAD-S 1.6.0 and another learned potential, from 240 starts and by brief heating. DFT relaxed 6 of the lowest. The bound state is the lowest that stayed whole, of those and of the reactions' own starts, and a lower one may exist.", "search_for_reactions": "None of the sorts of reaction that we search suits this molecule and face, so only its binding was calculated. That doesn't show that it can't react.", "states": "All of these are r²SCAN+rVV10's, unless a key names another method. An atom's number is its place in the cell, and a bonded neighbour is any atom within about 1.3 times the sum of the covalent radii, which at a saddle can be a mere contact. An imaginary wavenumber is from DFT's curvature along a direction that the optimiser's model gave, so its size is a lower limit. A slab's gap and edges are those of the whole thin slab at its k-points, surface states and underside included, so they aren't the material's own. Where a molecule has no bound empty level, its LUMO is a state of its box. The dipole is the whole cell's, and is positive where its positive end is on top. Positions are those of the molecule and the atoms that hold it, with the vacuum along +z."}, "known_errors": ["This method's transition states missed our check against measurements: r²SCAN+rVV10 put 18 of 19, mostly of small molecules on silicon and metals, lower against the gas than experiments do, and was off by 0.38 eV on average (76% of their mean size, or 3.7 decades in a rate at 250 °C), and rev-vdW-DF2 by 0.30 eV (59%). A second check judged r²SCAN+rVV10's mean errors by pass marks that we fixed beforehand. Its measurements are mostly of small molecules, and its desorptions mostly of weakly bound ones, near 200 K. The 55 free-energy barriers to desorption from metals were 22% off, mostly too high, which passes, but is no better than guessing one value for all (rev-vdW-DF2 was 30% off, mostly too low, and misses). Without Au and Ag r²SCAN+rVV10's error is 32%, which would miss. The 31 on bare oxides and graphite were 18% off, which passes (rev-vdW-DF2 was 29% off, and misses). The 20 prefactors of desorption were 1.5 decades off, mostly too high, which only just passes, but is no better than guessing one value for all. The 16 free-energy barriers to a first reaction on metals were 26% off, mostly too low, which misses (rev-vdW-DF2 was 26% off, mostly too low, and misses). The 14 free-energy barriers to a layer's decomposition on metals were 51% off, mostly too high, which misses, and is no better than guessing one value for all (rev-vdW-DF2 was 50% off, and misses). The worst was four times too high, in a perfect layer that left its fragments no free site, and 3 more layers gave no value. The 10 chances that a precursor reacts at a collision were 4.2 decades off, too high in 8, which misses, and is no better than guessing one value for all (rev-vdW-DF2 was 4.0 decades off, too high in 8, and misses). About half of those references are our estimates from the dose that saturates a face, whereas the calculation is for its best site. The 12 chances that H₂ or CH₄ reacts at a collision with a metal were 1.6 decades off, too high in 12, which passes (rev-vdW-DF2 was 1.0 decades off, too high in 10, and passes). The 43 full layers' densities were 27% off, which misses. On metals the outcome was right for 42 of 43 molecules that react on heating, and 18 of 27 that leave whole, which misses. Another 5 of its slowest cases hadn't ended. No rate was checked for a precursor of Mo, Ru or Hf, on a native oxide, or for any precursor on a layer.", "In r²SCAN+rVV10, 39 bound states moved by 0.02 eV on average (1% of the binding), and by 0.2 eV at most. The tops of 34 fastest reactions moved by 0.11 eV (11% of the barrier): four were lower by 0.1 to 0.5 eV, and three were higher, the worst by 0.8 and 1.2 eV. Once a slower reaction's top fell by 0.5 eV, which made it the fastest. Both searches share their potentials and their rules for sites, so they can miss the same path.", "Outside the rates, energies are electronic ones, extrapolated to no smearing, with no zero-point, thermal or entropy terms and no spin–orbit coupling. They hold for this slab and coverage, and the slab's size wasn't varied for this case.", "The face is one ideal slab, without steps, defects or impurities other than any that its description names, and it carries one such molecule in each cell.", "These are calculated steps on ideal slabs, and no forecast of whether or where a film grows, even where the methods agree. A rule that we built on such steps called 22 of 50 published cases of selective deposition rightly (44%), where always saying “no selectivity” gets 25.", "The Si₃N₄ slab isn't in its lowest form. The values here count from the slab as it was prepared, unless they say otherwise."], "doubts": ["This is one patch of 1.2 nm² of one glass, whose sites differ from each other and from other patches'. Its top has tetrahedra that share an edge, which may be unusually reactive."], "binding": {"value": {"quantity": "adsorption energy, which is negative where it binds. With its sign turned it's the barrier to desorption, if none lies in the way of adsorption", "eV": {"r²SCAN+rVV10": -0.53, "HSE06-D3(BJ)": -0.63, "optB88-vdW": -0.6, "rev-vdW-DF2": -0.46, "ωB97M-V": -0.59}, "agreement": "The slab's 5 methods with dispersion agree on the sign, and span 0.17 eV, or 32% of r²SCAN+rVV10's value."}, "relaxed_poses_above_the_lowest_in_r²SCAN+rVV10_eV": "0.00, 0.00, 0.01, 0.02, 0.03, 0.04. These are the relaxations' own energies, before any search for a lower magnetic state.", "held_by": "no bond or hydrogen bond, going by distances", "shortest_distances_Å": {"its C to the face's H": 2.6}, "states": {"the surface alone": {"bonded_neighbours_Å": {"H101": "N100 1.01"}, "bader_charges_e": {"H101": 0.38}, "gap_eV": {"r²SCAN+rVV10": 3.77, "HSE06-D3(BJ)": 4.4}, "band_edges_from_the_vacuum_eV": {"r²SCAN+rVV10": {"highest_filled": -4.53, "lowest_empty": -0.76}, "HSE06-D3(BJ)": {"highest_filled": -5.15, "lowest_empty": -0.75}}, "dipole_e_Å": 0.48}, "the free molecule": {"bonded_neighbours_Å": {"C106": "H112 1.08, C107 1.39, C111 1.39", "C111": "H117 1.08, C110 1.39, C106 1.39"}, "bader_charges_e": {"C106": -0.01, "C111": -0.01}, "homo_lumo_gap_eV": {"r²SCAN+rVV10": 5.53, "HSE06-D3(BJ)": 6.27}}, "the bound molecule": {"bonded_neighbours_Å": {"H101": "N100 1.01", "C106": "H112 1.08, C107 1.39, C111 1.39", "C111": "H117 1.08, C110 1.39, C106 1.39"}, "bader_charges_e": {"H101": 0.39, "C106": -0.03, "C111": -0.04, "sum over the atoms from the gas": -0.01}, "gap_eV": {"r²SCAN+rVV10": 3.6, "HSE06-D3(BJ)": 4.41}, "dipole_e_Å": 0.44}}, "vibrations": {"method": "r²SCAN+rVV10, harmonic, with imaginary wavenumbers written as negative", "moving_atoms": "C6H6", "zero_point_energy_less_the_reactants_eV": 0.02, "wavenumbers_per_cm": [3190, 3175, 3166, 3159, 3148, 3142, 1626, 1624, 1508, 1505, 1376, 1362, 1197, 1192, 1170, 1063, 1057, 1029, 1024, 1012, 994, 992, 873, 872, 730, 694, 620, 619, 413, 411, 92, 70, 58, 54, 46, 23]}, "positions_Å": "N100 7.08 7.69 14.04; H101 6.40 7.00 14.32; C106 3.93 6.90 15.34; C107 4.35 7.98 16.10; C108 5.36 7.81 17.05; C109 5.95 6.56 17.21; C110 5.53 5.48 16.44; C111 4.52 5.65 15.51; H112 3.16 7.01 14.58; H113 3.91 8.96 15.95; H114 5.69 8.65 17.65; H115 6.74 6.43 17.95; H116 6.00 4.51 16.58; H117 4.16 4.82 14.90"}, "rates": {"about": "Rates are by transition-state theory, from each named method's energies on r²SCAN+rVV10's structures, with a value for each temperature. The spread is the range of the methods' logarithms. rev-vdW-DF2 and optB88-vdW are close kin, so their agreement shows little. Gases are ideal, with their translation, rigid rotation, symmetry number and spin. Calculated vibrations are r²SCAN+rVV10's harmonic ones, of the whole molecule and of the surface's light atoms that it engages. A small imaginary one counts as real, and any under 50 cm⁻¹ is raised to that. Every site is taken to cover 0.2 nm², to match the calculated one, to ignore its neighbours and to trap each molecule that strikes it while it's empty. Desorption follows from that by detailed balance. “At once” marks a constant over kT/h, about 10¹³ s⁻¹, where this theory fails and no spread is given. Tunnelling, other conformers and a weakly bound molecule's free gliding are left out, so the spread isn't the whole error. These are single steps on an ideal face, and not rates of growth.", "celsius": [150, 250, 350, 450], "gas_pressure_Pa": 10, "log10_collisions_with_a_site_per_second": [4.5, 4.4, 4.4, 4.3], "the_whole_molecule": {"vibrations": "calculated", "entropy_of_adsorption_J_per_mol_K_at_250_C_and_1_bar": -130, "desorption": {"log10_prefactor_per_second_at_250_C": 15.0, "arrhenius_activation_energy_eV_at_250_C": {"r²SCAN+rVV10": 0.42, "rev-vdW-DF2": 0.35, "optB88-vdW": 0.49, "HSE06-D3(BJ)": 0.52, "ωB97M-V": 0.48}, "log10_rate_constant_per_second": {"r²SCAN+rVV10": [10.0, 10.9, 11.6, 12.0], "rev-vdW-DF2": [10.8, 11.6, 12.2, 12.5], "optB88-vdW": [9.1, 10.2, 11.0, 11.5], "HSE06-D3(BJ)": [8.8, 10.0, 10.8, 11.3], "ωB97M-V": [9.2, 10.3, 11.1, 11.6], "spread": [2.0, 1.6, 1.4, 1.2]}}, "log10_share_of_sites_taken_if_it_did_not_react": {"r²SCAN+rVV10": [-5.5, -6.5, -7.2, -7.7], "rev-vdW-DF2": [-6.4, -7.2, -7.8, -8.2], "optB88-vdW": [-4.6, -5.8, -6.6, -7.1], "HSE06-D3(BJ)": [-4.3, -5.5, -6.4, -7.0], "ωB97M-V": [-4.8, -5.9, -6.7, -7.2], "spread": [2.1, 1.7, 1.4, 1.2]}}}, "run_times": ["placing of the adsorbate's starts, by geometry alone: 4 s on 4 vCPUs (AMD EPYC).", "relaxations with a learned potential, and not DFT, 2 runs (117 atoms): 2 to 47 s each on one shared H100.", "anneals by molecular dynamics, and relaxations with a learned potential, and not DFT (117 atoms): 36 s on one shared H100.", "search for poses with the learned potential PET-MAD-S 1.6.0 and D3 (117 atoms): 2,691 s on 16 vCPUs (AMD EPYC).", "r²SCAN+rVV10 relaxation, with the learned potential PET-MAD choosing the steps, 8 runs (105 to 117 atoms): 33 to 134 s each on 16 vCPUs (AMD EPYC, Intel Xeon).", "r²SCAN+rVV10 single point, with a search for lower electronic states, 3 runs (105 to 117 atoms): 37 to 77 s each on 16 vCPUs (AMD EPYC).", "r²SCAN+rVV10 relaxation of a molecule in the DFT code, with the learned potential PET-MAD choosing the steps (12 atoms): 21 s on 8 vCPUs (AMD EPYC).", "r²SCAN+rVV10 single point of a molecule in the DFT code, with a search for lower electronic states (12 atoms): 30 s on 8 vCPUs (AMD EPYC).", "r²SCAN+rVV10 force constants by finite differences in the DFT code (117 atoms): 603 s on 16 vCPUs (AMD EPYC).", "r²SCAN+rVV10 force constants by finite differences in the DFT code (12 atoms): 213 s on 8 vCPUs (AMD EPYC).", "rev-vdW-DF2 single point, with a search for lower electronic states, 2 runs (105 to 117 atoms): 24 to 41 s each on 16 vCPUs (AMD EPYC).", "optB88-vdW single point, with a search for lower electronic states, 2 runs (105 to 117 atoms): 27 to 48 s each on 16 vCPUs (AMD EPYC).", "HSE06-D3(BJ) single point, with a search for lower electronic states, 2 runs (105 to 117 atoms): 12 to 16 s each on one H200.", "ωB97M-V single point, with a search for lower electronic states, 2 runs (105 to 117 atoms): 26 to 29 s each on one H200.", "rev-vdW-DF2 single point of a molecule in the DFT code, with a search for lower electronic states (12 atoms): 15 s on 8 vCPUs (AMD EPYC).", "optB88-vdW single point of a molecule in the DFT code, with a search for lower electronic states (12 atoms): 15 s on 8 vCPUs (AMD EPYC).", "HSE06-D3(BJ) single point of a molecule in the DFT code, with a search for lower electronic states (12 atoms): 55 s on 8 vCPUs (Intel Xeon).", "ωB97M-V single point of a molecule in the DFT code, with a search for lower electronic states (12 atoms): 136 s on 8 vCPUs (Intel Xeon)."]}